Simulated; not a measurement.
{"material": "HfO2 with N on 3.12% of the anion sites and F on 3.12% of the anion sites, stress-free", "wanted": "its permittivity, stiffness and piezoelectric constants", "series": ["Fluorite oxides with 2 N on anion sites and 2 F on anion sites, in a cell of 32 formula units, stress-free: the host changes", "HfO2 with n N on anion sites and n F on anion sites, in a cell of 32 formula units, stress-free: the number n changes", "HfO2 with 2 N on anion sites and 2 X on anion sites, in a cell of 32 formula units, stress-free: the element X changes"], "method": "Plane-wave PAW DFT in our DFT code, at 0 K, in a neutral periodic cell of 32 formula units, Hf32O60N2F2, with a smooth cutoff centred at 570 eV (510 in HSE06). Structures were searched with the learned potential PET-MAD, and relaxed on the forces of r²SCAN+rVV10. Vacancies and guest anions are on the lowest sites that a search of each stress-free phase found. The search for the tetragonal phase leans against forms in which Hf and Zr lose their eighth bond, so such a form can lie lower. The cell's edges are relaxed and its angles held, but for the monoclinic one. Values in r²SCAN, PBEsol, LDA and HSE06 are each relaxed again in that functional, on its own lattice. Gaps are between the last filled and the first empty level on four k-points that include Γ, after a search for lower electronic states. Optical permittivities and Born charges are by perturbation theory, on k-points that our DFT code refines. The ions' harmonic response, the stiffness and the Berry phases are by finite differences on the k-point (¼, ¼, ¼), and in HSE06 on those four points.", "definitions": "Permittivities are relative and at fixed strain, stiffnesses are at fixed field, and piezoelectric constants are the proper ones. All are those of one domain, with no part from moving walls, hopping defects or a change of phase. Axes 1, 2 and 3 are x, y and z, which lie along or near each cell's a, b and c. In the polar phase a is the long axis, and c points along the polarisation as counted from the fluorite structure. The tetragonal phase has a cell like the fluorite's, and its fourfold axis is that of its largest shift, which is usually a. d33f is along c, with the plane across it clamped. A mean is a third of the trace. The effective polar frequency is that at which one vibration with all the Born charges' strength would give the ions' part of the permittivity. The shifts are means along axis 3, for a field or a strain along it, and linearity is tested only there. Coordinations are Hoppe's effective ones.", "known_errors": ["Mean errors of r²SCAN+rVV10 against measurements at room temperature, with marks that were set beforehand: monoclinic and polar fluorites' static permittivity, 17% on 4 values (mark 25%); bulk yttria-stabilised zirconia's static permittivity, 21% on 4 values (mark 20%) and 44% on 1 change with doping, which misses; doped tetragonal and cubic films' static permittivity, 41% on 6 values (mark 25%), which misses; yttria-stabilised zirconia's optical permittivity, 9% on 1 value (mark 10%).", "For HfO2 and its alloys alone, the sizes were off by these amounts: static permittivity −31 to +145% (8 values).", "For ZrO2 and its alloys alone, the sizes were off by these amounts: static permittivity −11 to +27% (6 values); optical permittivity +9% (1 value).", "Laboratories differ by up to about half on these permittivities. Stiffnesses, piezoelectric constants, strained films and uncompensated vacancies weren't checked against measurements.", "Against denser k-meshes, in one or two doped cells, the semilocal permittivities, stiffnesses and e33 moved by 0.2% at most, and the shears' e by under 2%, but the one k-point splits tetragonal HfO2's two equal principal values by up to 6%.", "In 16 polar cells VASP, along our DFT code's patterns of shifts, differed on average by 2.9% in the ions' part of ε33, 3.7% in e33 and 0.6% in C33.", "In 3 doped hafnias, the standard deviation between two or three quasi-random arrangements was 0 to 2% in the monoclinic phase's mean static permittivity, 1 to 5% in the polar one's, 18 to 39% in the tetragonal one's and 7 to 43% in e33.", "In 5 doped zirconias, the standard deviation between two or three quasi-random arrangements was 0 to 1% in the monoclinic phase's mean static permittivity, 1 to 10% in the polar one's, 2 to 7% in the tetragonal one's and 3 to 32% in e33."], "doubts": ["Some of these results are doubtful; see the notes after them."], "phases": {"polar orthorhombic (Pca2₁)": {"mean_static_permittivity": {"r²SCAN+rVV10": 20.7, "r²SCAN": 21.4, "PBEsol": 22.0, "LDA": 20.9, "HSE06": 20.6}, "static_permittivity_11_22_33": {"r²SCAN+rVV10": [18.7, 21.7, 21.7], "r²SCAN": [19.2, 22.5, 22.4], "PBEsol": [19.9, 23.5, 22.7], "LDA": [19.0, 22.3, 21.3], "HSE06": [18.4, 21.5, 21.8]}, "mean_optical_permittivity": {"r²SCAN+rVV10": 4.76, "r²SCAN": 4.73, "PBEsol": 5.16, "LDA": 5.19, "HSE06": 4.44}, "e33_C_per_m2": {"r²SCAN+rVV10": -1.11, "r²SCAN": -1.0, "PBEsol": -1.05, "LDA": -1.17, "HSE06": -1.03}, "e31_C_per_m2": {"r²SCAN+rVV10": -1.5, "r²SCAN": -1.75, "PBEsol": -1.47, "LDA": -1.2, "HSE06": -1.78}, "e32_C_per_m2": {"r²SCAN+rVV10": -1.36, "r²SCAN": -1.37, "PBEsol": -1.33, "LDA": -1.27, "HSE06": -1.33}, "e15_C_per_m2": {"r²SCAN+rVV10": -0.23, "r²SCAN": -0.29, "PBEsol": -0.23, "LDA": -0.16, "HSE06": -0.31}, "e24_C_per_m2": {"r²SCAN+rVV10": 0.58, "r²SCAN": 0.57, "PBEsol": 0.62, "LDA": 0.65, "HSE06": 0.49}, "d33_pm_per_V": {"r²SCAN+rVV10": -1.3, "r²SCAN": -0.9, "PBEsol": -1.2, "LDA": -1.7, "HSE06": -1.0}, "d31_pm_per_V": {"r²SCAN+rVV10": -2.5, "r²SCAN": -3.6, "PBEsol": -2.6, "LDA": -1.5, "HSE06": -3.8}, "d32_pm_per_V": {"r²SCAN+rVV10": -1.9, "r²SCAN": -1.8, "PBEsol": -1.9, "LDA": -1.8, "HSE06": -1.6}, "d15_pm_per_V": {"r²SCAN+rVV10": -2.4, "r²SCAN": -3.2, "PBEsol": -2.6, "LDA": -1.6, "HSE06": -3.4}, "d24_pm_per_V": {"r²SCAN+rVV10": 6.1, "r²SCAN": 6.1, "PBEsol": 7.0, "LDA": 7.0, "HSE06": 5.1}, "d33f_pm_per_V": {"r²SCAN+rVV10": -2.67, "r²SCAN": -2.41, "PBEsol": -2.64, "LDA": -2.83, "HSE06": -2.43}, "C11_C22_C33_GPa": {"r²SCAN+rVV10": [412, 418, 417], "r²SCAN": [390, 415, 417], "PBEsol": [393, 398, 398], "LDA": [431, 418, 415], "HSE06": [383, 421, 422]}, "C23_C13_C12_GPa": {"r²SCAN+rVV10": [139, 120, 157], "r²SCAN": [137, 112, 147], "PBEsol": [135, 119, 152], "LDA": [145, 136, 171], "HSE06": [136, 108, 144]}, "C44_C55_C66_GPa": {"r²SCAN+rVV10": [95, 97, 136], "r²SCAN": [93, 91, 131], "PBEsol": [88, 90, 128], "LDA": [93, 99, 138], "HSE06": [96, 90, 131]}, "Hill_bulk_and_shear_moduli_GPa": {"r²SCAN+rVV10": [231, 119], "r²SCAN": [223, 116], "PBEsol": [222, 111], "LDA": [241, 118], "HSE06": [222, 117]}, "gap_eV": {"r²SCAN+rVV10": 4.61, "r²SCAN": 4.64, "PBEsol": 4.1, "LDA": 4.05, "HSE06": 5.69}, "lattice_constants_A": {"r²SCAN+rVV10": [5.232, 5.026, 5.06], "r²SCAN": [5.248, 5.037, 5.075], "PBEsol": [5.229, 5.025, 5.058], "LDA": [5.182, 4.984, 5.014], "HSE06": [5.246, 5.041, 5.077]}, "what_explains_them_in_r²SCAN+rVV10": {"volume_per_cation_site_A3": 33.26, "density_g_per_cm3": 10.512, "by_element": {"Hf": {"coordination": 6.8, "bond_A": 2.134, "bader_charge_e": 2.72, "mean_born_charge_e": 5.17, "shift_against_O_pm_per_MV_per_cm": 0.68, "shift_against_O_pm_per_percent_of_strain": -0.9}, "N": {"coordination": 4.0, "bond_A": 2.117, "bader_charge_e": -1.74, "mean_born_charge_e": -3.14, "shift_against_O_pm_per_MV_per_cm": 0.38, "shift_against_O_pm_per_percent_of_strain": -0.74}, "O": {"coordination": 3.4, "bond_A": 2.131, "bader_charge_e": -1.37, "mean_born_charge_e": -2.6}, "F": {"coordination": 2.9, "bond_A": 2.23, "bader_charge_e": -0.82, "mean_born_charge_e": -1.6, "shift_against_O_pm_per_MV_per_cm": -0.68, "shift_against_O_pm_per_percent_of_strain": -0.01}}, "largest_shear_stress_that_the_held_shape_leaves_GPa": 1.0, "anions'_mean_polar_shift_A": 0.282, "vacancies'_and_guest_anions'_sites": [{"what": "N", "bonded_sites": ["Hf", "Hf", "Hf", "Hf"]}, {"what": "F", "bonded_sites": ["Hf", "Hf", "Hf"]}, {"what": "F", "bonded_sites": ["Hf", "Hf", "Hf"]}, {"what": "N", "bonded_sites": ["Hf", "Hf", "Hf", "Hf"]}], "effective_polar_frequency_per_cm": 313, "ions'_part_of_the_permittivity_33": {"linear": 17.0, "between fields of ±1 MV/cm": 17.0}, "with_the_ions_clamped": {"e33_C_per_m2": 0.59, "C33_GPa": 456}, "ions'_part_of_e33_C_per_m2": {"linear": -1.71, "between strains of ±0.5%": -1.71}}}, "tetragonal (P4₂/nmc)": {"mean_static_permittivity": {"r²SCAN+rVV10": 28.2, "r²SCAN": 29.0, "PBEsol": 29.6, "LDA": 28.1, "HSE06": 27.2}, "static_permittivity's_principal_values": {"r²SCAN+rVV10": [19.1, 31.2, 34.2], "r²SCAN": [19.1, 32.0, 35.7], "PBEsol": [20.4, 32.8, 35.7], "LDA": [20.2, 31.3, 32.8], "HSE06": [19.0, 29.7, 33.0]}, "mean_optical_permittivity": {"r²SCAN+rVV10": 4.75, "r²SCAN": 4.72, "PBEsol": 5.15, "LDA": 5.19, "HSE06": 4.44}, "Hill_bulk_and_shear_moduli_GPa": {"r²SCAN+rVV10": [205, 81]}, "gap_eV": {"r²SCAN+rVV10": 4.5, "r²SCAN": 4.53, "PBEsol": 3.99, "LDA": 3.94, "HSE06": 5.57}, "lattice_constants_A": {"r²SCAN+rVV10": [5.188, 5.083, 5.055], "r²SCAN": [5.211, 5.097, 5.068], "PBEsol": [5.182, 5.085, 5.054], "LDA": [5.124, 5.041, 5.012], "HSE06": [5.206, 5.1, 5.071]}, "share_of_Hf_and_Zr_with_eight_bonds_of_those_that_vacancies_allow": {"r²SCAN+rVV10": 0.47, "r²SCAN": 0.44, "PBEsol": 0.44, "LDA": 0.47, "HSE06": 0.44}, "what_explains_them_in_r²SCAN+rVV10": {"volume_per_cation_site_A3": 33.33, "density_g_per_cm3": 10.49, "by_element": {"Hf": {"coordination": 6.7, "bond_A": 2.137, "bader_charge_e": 2.73, "mean_born_charge_e": 5.18, "shift_against_O_pm_per_MV_per_cm": 1.17}, "O": {"coordination": 3.4, "bond_A": 2.136, "bader_charge_e": -1.37, "mean_born_charge_e": -2.61}, "N": {"coordination": 4.0, "bond_A": 2.129, "bader_charge_e": -1.76, "mean_born_charge_e": -3.17, "shift_against_O_pm_per_MV_per_cm": 0.27}, "F": {"coordination": 2.7, "bond_A": 2.208, "bader_charge_e": -0.81, "mean_born_charge_e": -1.6, "shift_against_O_pm_per_MV_per_cm": -0.17}}, "largest_shear_stress_that_the_held_shape_leaves_GPa": 0.6, "anions'_mean_tetragonal_shift_along_a_b_c_A": [0.28, 0.0, 0.01], "vacancies'_and_guest_anions'_sites": [{"what": "N", "bonded_sites": ["Hf", "Hf", "Hf", "Hf"]}, {"what": "F", "bonded_sites": ["Hf", "Hf", "Hf", "Hf"]}, {"what": "F", "bonded_sites": ["Hf", "Hf", "Hf", "Hf"]}, {"what": "N", "bonded_sites": ["Hf", "Hf", "Hf", "Hf"]}], "effective_polar_frequency_per_cm": 257, "ions'_part_of_the_permittivity_33": {"linear": 29.4, "between fields of ±1 MV/cm": 29.4}}}, "monoclinic (P2₁/c)": {"mean_static_permittivity": {"r²SCAN+rVV10": 17.1, "r²SCAN": 17.5, "PBEsol": 18.0, "LDA": 17.3, "HSE06": 16.8}, "static_permittivity's_principal_values": {"r²SCAN+rVV10": [14.4, 18.0, 18.9], "r²SCAN": [14.8, 18.3, 19.3], "PBEsol": [15.2, 18.9, 20.0], "LDA": [14.5, 18.1, 19.2], "HSE06": [14.5, 17.5, 18.4]}, "mean_optical_permittivity": {"r²SCAN+rVV10": 4.6, "r²SCAN": 4.57, "PBEsol": 4.98, "LDA": 5.01, "HSE06": 4.29}, "Hill_bulk_and_shear_moduli_GPa": {"r²SCAN+rVV10": [207, 104]}, "gap_eV": {"r²SCAN+rVV10": 4.33, "r²SCAN": 4.38, "PBEsol": 3.81, "LDA": 3.74, "HSE06": 5.42}, "lattice_constants_A": {"r²SCAN+rVV10": [5.277, 5.108, 5.178], "r²SCAN": [5.302, 5.129, 5.179], "PBEsol": [5.281, 5.112, 5.174], "LDA": [5.229, 5.065, 5.137], "HSE06": [5.307, 5.14, 5.175]}, "what_explains_them_in_r²SCAN+rVV10": {"angles_deg": [90.0, 90.0, 99.5], "volume_per_cation_site_A3": 34.42, "density_g_per_cm3": 10.159, "by_element": {"Hf": {"coordination": 6.7, "bond_A": 2.128, "bader_charge_e": 2.71, "mean_born_charge_e": 5.11, "shift_against_O_pm_per_MV_per_cm": 0.49}, "O": {"coordination": 3.4, "bond_A": 2.128, "bader_charge_e": -1.36, "mean_born_charge_e": -2.57}, "N": {"coordination": 3.9, "bond_A": 2.12, "bader_charge_e": -1.75, "mean_born_charge_e": -3.1, "shift_against_O_pm_per_MV_per_cm": 0.06}, "F": {"coordination": 2.9, "bond_A": 2.206, "bader_charge_e": -0.81, "mean_born_charge_e": -1.58, "shift_against_O_pm_per_MV_per_cm": -0.1}}, "vacancies'_and_guest_anions'_sites": [{"what": "N", "bonded_sites": ["Hf", "Hf", "Hf", "Hf"]}, {"what": "N", "bonded_sites": ["Hf", "Hf", "Hf", "Hf"]}, {"what": "F", "bonded_sites": ["Hf", "Hf", "Hf"]}, {"what": "F", "bonded_sites": ["Hf", "Hf", "Hf"]}], "effective_polar_frequency_per_cm": 348, "ions'_part_of_the_permittivity_33": {"linear": 13.3, "between fields of ±1 MV/cm": 13.3}}}}, "changes": {"from": "HfO2, stress-free", "the polar phase's mean static permittivity": {"r²SCAN+rVV10": -0.2, "r²SCAN": -0.2, "PBEsol": -0.3, "LDA": -0.2, "HSE06": -0.2, "methods_agree_on_the_sign": "too close to tell"}, "the polar phase's e33, in C/m²": {"r²SCAN+rVV10": 0.29, "r²SCAN": 0.27, "PBEsol": 0.29, "LDA": 0.3, "HSE06": 0.27, "methods_agree_on_the_sign": "yes"}, "the polar phase's d33 with its plane clamped, in pm/V": {"r²SCAN+rVV10": 0.75, "r²SCAN": 0.69, "PBEsol": 0.78, "LDA": 0.81, "HSE06": 0.68, "methods_agree_on_the_sign": "yes"}, "the tetragonal phase's mean static permittivity": {"r²SCAN+rVV10": -51.4, "r²SCAN": -93.1, "PBEsol": -55.8, "LDA": -28.1, "HSE06": -54.1, "methods_agree_on_the_sign": "yes"}, "the monoclinic phase's mean static permittivity": {"r²SCAN+rVV10": -0.2, "r²SCAN": -0.1, "PBEsol": -0.2, "LDA": -0.2, "HSE06": -0.2, "methods_agree_on_the_sign": "too close to tell"}}, "r²SCAN+rVV10_structure_of_the_polar_phase": {"cell_A": [[10.464, 0.0, 0.0], [0.0, 10.051, 0.0], [0.0, 0.0, 10.119]], "fractional_positions": {"Hf": "0.9829 0.9826 0.0095; 0.9839 0.9905 0.5002; 0.0092 0.7690 0.7629; 0.0173 0.7559 0.2533; 0.9834 0.4928 0.0008; 0.9802 0.4776 0.4970; 0.0260 0.2756 0.7443; 0.0163 0.2546 0.2453; 0.7600 0.9849 0.7485; 0.7655 0.9899 0.2522; 0.7370 0.7616 0.9968; 0.7345 0.7553 0.4995; 0.7668 0.4913 0.7503; 0.7663 0.4910 0.2487; 0.7349 0.2581 0.0003; 0.7319 0.2558 0.5015; 0.4837 0.9914 0.9996; 0.4846 0.9932 0.4989; 0.5145 0.7562 0.7495; 0.5179 0.7570 0.2472; 0.4838 0.4916 0.0000; 0.4831 0.4909 0.4998; 0.5165 0.2604 0.7516; 0.5163 0.2593 0.2495; 0.2660 0.9941 0.7491; 0.2668 0.9930 0.2492; 0.2351 0.7583 0.9985; 0.2417 0.7642 0.4981; 0.2634 0.4920 0.7494; 0.2655 0.4905 0.2496; 0.2339 0.2588 0.9996; 0.2312 0.2622 0.5013", "N": "0.8685 0.8649 0.8775; 0.1291 0.4016 0.6222", "O": "0.8847 0.8523 0.6235; 0.8671 0.8531 0.3768; 0.8828 0.8530 0.1323; 0.9347 0.5895 0.8179; 0.8204 0.5879 0.5693; 0.9340 0.5874 0.3189; 0.8160 0.5901 0.0686; 0.8701 0.3550 0.8744; 0.8773 0.3492 0.6237; 0.8664 0.3517 0.3745; 0.8832 0.3563 0.1246; 0.8166 0.0867 0.5699; 0.9343 0.0869 0.3197; 0.8194 0.0915 0.0725; 0.6121 0.8929 0.8729; 0.6335 0.8918 0.6236; 0.6170 0.8936 0.3743; 0.6345 0.8960 0.1232; 0.6835 0.6598 0.8172; 0.5668 0.6588 0.5687; 0.6843 0.6593 0.3191; 0.5657 0.6600 0.0693; 0.6185 0.3945 0.8757; 0.6325 0.3950 0.6253; 0.6165 0.3943 0.3754; 0.6335 0.3941 0.1252; 0.6873 0.1584 0.8210; 0.5668 0.1591 0.5724; 0.6828 0.1592 0.3207; 0.5668 0.1605 0.0691; 0.3657 0.8560 0.8731; 0.3854 0.8577 0.6235; 0.3679 0.8560 0.3738; 0.3838 0.8550 0.1241; 0.4338 0.5899 0.8214; 0.3159 0.5951 0.5704; 0.4334 0.5903 0.3192; 0.3156 0.5897 0.0697; 0.3680 0.3544 0.8748; 0.3846 0.3565 0.6251; 0.3657 0.3560 0.3750; 0.3834 0.3553 0.1251; 0.4334 0.0907 0.8196; 0.3162 0.0899 0.5684; 0.4343 0.0899 0.3189; 0.3163 0.0893 0.0695; 0.1197 0.9029 0.8786; 0.1331 0.8872 0.6275; 0.1181 0.8935 0.3770; 0.1331 0.8928 0.1277; 0.1810 0.6641 0.8179; 0.1836 0.6582 0.3243; 0.0664 0.6618 0.0699; 0.1210 0.3998 0.8790; 0.1148 0.3911 0.3689; 0.1334 0.3945 0.1240; 0.1818 0.1628 0.8186; 0.0678 0.1553 0.5734; 0.1828 0.1589 0.3181; 0.0661 0.1604 0.0658", "F": "0.9357 0.0971 0.8166; 0.0613 0.6628 0.5602"}}, "notes_on_the_results": {"doubts": ["In every method the tetragonal cell has distorted with the cell's own period, and only 44 to 47% of the Hf and Zr that could have eight bonds keep them. That can halve its permittivity."]}, "run_times": ["one phase's search with PET-MAD, and its r²SCAN+rVV10 relaxations in our DFT code, 6 runs (96 atoms): 728 to 5,071 s each on 8 vCPUs (AMD EPYC, Intel Xeon).", "r²SCAN+rVV10 relaxations and responses to fields and strains, for 3 phases, in our DFT code (96 atoms): 5,602 s on 16 vCPUs (Intel Xeon).", "the phases relaxed again in r²SCAN, in our DFT code, with steps from PET-MAD (96 atoms): 198 s on 8 vCPUs (Intel Xeon).", "r²SCAN relaxations and responses to fields and strains, for 3 phases, in our DFT code (96 atoms): 3,018 s on 16 vCPUs (Intel Xeon).", "the phases relaxed again in PBEsol, in our DFT code, with steps from PET-MAD (96 atoms): 184 s on 8 vCPUs (Intel Xeon).", "PBEsol relaxations and responses to fields and strains, for 3 phases, in our DFT code (96 atoms): 1,960 s on 16 vCPUs (Intel Xeon).", "the phases relaxed again in LDA, in our DFT code, with steps from PET-MAD (96 atoms): 165 s on 8 vCPUs (Intel Xeon).", "LDA relaxations and responses to fields and strains, for 3 phases, in our DFT code (96 atoms): 1,811 s on 16 vCPUs (AMD EPYC).", "HSE06 relaxations and responses to fields and strains, for 3 phases, in our DFT code (96 atoms): 501 s on one H100."]}